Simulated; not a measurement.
{"formula": "FeSn2(BO3)2", "space_group": "C2/m", "property": "electronic permittivity and Born charges", "method": {"name": "HSE06 perturbation theory, with the ions held, on the structure from r²SCAN+U+rVV10 (U = 2.5 eV on Fe), in its magnetic order and averaged over that order's domains", "program": "dft", "known_error": "In our tests of HSE06 on 15 magnetic insulators, beside four in which it gave no value or didn't finish, the electronic permittivity was typically 6% from the measured one, and no crystal's mean error was much over 10%, except in two compounds of Eu, whose values were 20 and 51% too high, but no tested crystal was made of layers or chains."}, "notes": ["The indices and the reflectance, at normal incidence, hold well below the gap and above the vibrations, and the polarisability is by Clausius and Mossotti's relation. A single permittivity is a mean over directions, and the single index and the reflectance follow from the mean electronic permittivity. The principal indices are listed lowest first, and the birefringence is their spread.", "Tensors have x along a and y in the plane of a and b, and a Born tensor is that of the atom at its site's listed position, with a row for each direction of the field. An element's sites are numbered in the structure's order.", "The structure's stability wasn't tested in HSE06.", "The values leave out spin–orbit coupling.", "The remaining notes are on the crystal's structure and ground state.", "In our tests on oxides, the gap in r²SCAN with a U missed measured ones by 0.5 eV on average, and was about as often too wide as too narrow.", "r²SCAN+U+rVV10 can choose the wrong magnetic order, or give one to a crystal that really has none."], "caution": "Some of these results are doubtful; see the notes after them.", "structure": {"cell": {"a": 8.021, "b": 5.64, "c": 6.283, "beta": 96.93}, "sites": [["Fe", "2a", 0, 0, 0], ["Sn", "4i", 0.2901, 0, 0.6714], ["B", "4i", 0.3982, 0, 0.1517], ["O", "4i", 0.2568, 0, 0.0064], ["O", "8j", -0.0192, 0.2938, 0.2241]], "relaxed_in": "r²SCAN+U+rVV10 (U = 2.5 eV on Fe)", "starting_structure": "a calculated one from the Open Quantum Materials Database"}, "values": {"electronic_permittivity": 4.47, "refractive_index": 2.12, "principal_refractive_indices": [2.014, 2.103, 2.224], "birefringence": 0.21, "reflectance_below_the_gap": 0.128, "electronic_polarisability_Å3_per_formula_unit": 18.1, "electronic_permittivity_tensor": [[4.2, 0, 0.18], [0, 4.95, 0], [0.18, 0, 4.28]], "born_charges_e": [{"site": "Fe", "mean": 2.54, "tensor": [[2.74, 0, -0.16], [0, 2.98, 0], [-0.35, 0, 1.89]]}, {"site": "Sn", "mean": 2.98, "tensor": [[3.62, 0, 0.23], [0, 2.3, 0], [0.27, 0, 3.02]]}, {"site": "B", "mean": 1.99, "tensor": [[1.86, 0, 1.03], [0, 1.99, 0], [1.49, 0, 2.11]]}, {"site": "O1", "mean": -2.11, "tensor": [[-2.37, 0, -0.47], [0, -0.97, 0], [-0.74, 0, -2.99]]}, {"site": "O2", "mean": -2.06, "tensor": [[-2.24, -0.2, -0.35], [-0.77, -2.41, -0.18], [-0.42, 0.08, -1.54]]}]}, "ground_state": {"method": "r²SCAN+U+rVV10", "program": "dft", "energy_above_hull_meV_per_atom": 152, "magnetic_order": "antiferromagnetic"}, "notes_on_the_results": {"notes": ["Those differ slightly, which adds to the error of any difference between the runs, and can by itself fail a check.", "The field's k-mesh was a little too coarse. So HSE06's response is corrected by half of the change that PBEsol+U shows from that mesh to a converged one, since HSE06's electronic permittivity changed by about that share in our tests. Uncorrected, the mean electronic permittivity is 4.43.", "Light that passes straight through the layers has indices of 2.048 and 2.224, which differ by 0.176.", "The remaining notes are on the crystal's structure and ground state.", "The crystal's relaxation moved far from the starting structure."]}, "run_times": {"this_property": ["HSE06 single point (22 atoms, 24 k-points, spin-polarised): 8.2 min on 16 vCPUs (AMD EPYC).", "HSE06 DFPT permittivity and Born charges with their ground state (22 atoms, 24 k-points, spin-polarised): 31 min on 32 vCPUs (AMD EPYC).", "PBEsol+U single point, 4 runs (22 atoms, spin-polarised): from 11 s (24 k-points, light settings) to 30 s (40 k-points) on 4 vCPUs (AMD EPYC), summing to 69 s.", "PBEsol+U single point (22 atoms, 140 k-points, spin-polarised): 18 s on 16 vCPUs (AMD EPYC).", "PBEsol+U search for the lowest filling of the orbitals, 2 runs (22 atoms, 12 k-points, spin-polarised, light settings): 7 to 13 s each on 4 vCPUs (AMD EPYC).", "PBEsol+U single point with band energies, 2 runs (22 atoms, 140 k-points, spin-polarised): 11 s (bands at 30 k-points) and 34 s (bands at 156 k-points) on 16 vCPUs (AMD EPYC).", "PBEsol+U DFPT permittivity and Born charges with their ground state (22 atoms, 24 k-points, spin-polarised): 1.8 min on 16 vCPUs (AMD EPYC).", "PBEsol+U DFPT permittivity and Born charges with their ground state (22 atoms, 60 k-points, further k-points of its own for the field's response, spin-polarised): 1.9 min on 16 vCPUs (AMD EPYC).", "Together these used 20 vCPU-hours."]}}